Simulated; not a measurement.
{"formula": "Al4CO4", "space_group": "Cmc2_1", "property": "core-level shift in X-ray photoemission", "of": {"line": "O 1s", "reference": "IrO₂, in space group 136"}, "method": {"name": "r²SCAN without spin–orbit coupling, with a core electron taken out of one atom in a supercell of 54 atoms, and the valence electrons relaxed (ΔSCF). Our own script subtracts the reference crystal's result", "program": "VASP 6.6.1, with our DFT code and pydefect 0.10.1 for a charged supercell's images", "known_error": "In our tests on 16 lines of oxides with a gap, 11 shifts were 0.4 to 1.5 eV above the measured ones, by 1.1 on average, and the others, which were Ti's and those of the narrow-gap Bi₂O₂Se, were up to 0.8 below them."}, "notes": ["The hole leaves the supercell charged. The screening part includes a correction of +0.75 eV for its periodic images, with the electrons' permittivity of 3.1 to 3.2 that our DFT code gives in r²SCAN.", "Counted from the valence band's top, as the known error's measurements of such crystals are too, a shift tells as much of that top as of the atom's charge. Counted from the Fermi level, as most spectra are, the line would lie higher by up to that top's real distance from the conduction band. The top is r²SCAN's, whose error differs between kinds of state, so a small shift between two crystals with unlike tops may be the functional's.", "The sites of O are numbered as the structure lists them, and a value without a site is the mean over its atoms.", "A positive shift is a higher binding energy than the reference's. The initial-state part is from the level's depth in the ground state, and the screening part is positive where the hole is screened less well than in the reference. Satellites, vibrations and surfaces are left out.", "The level's depth is from the crystal's own cell, and the screening part from two runs of the supercell with the same settings, with the hole and without. There the hole's atom is a species of its own, and the others may have softer PAW files.", "The reference was calculated at its measured structure.", "The remaining notes are on the crystal's structure and ground state.", "The gap in r²SCAN is typically 20 to 30% too narrow, by our tests."], "values": {"binding_energy_from_the_valence_band_top_eV": 529.6, "binding_energy_shift_eV": -0.4, "initial_state_part_eV": -3.06, "screening_part_eV": 2.66, "binding_energy_from_the_valence_band_top_by_site_eV": {"O1": 529.56, "O2": 529.5, "O3": 529.67}, "binding_energy_shift_by_site_eV": {"O1": -0.44, "O2": -0.5, "O3": -0.33}, "initial_state_part_by_site_eV": {"O1": -2.98, "O2": -3.3, "O3": -2.99}, "screening_part_by_site_eV": {"O1": 2.54, "O2": 2.79, "O3": 2.66}, "counted_from": "the valence band's top", "reference_counted_from": "the Fermi level"}, "structure": {"cell": {"a": 5.738, "b": 8.539, "c": 9.095}, "sites": [["Al", "4a", 0, 0.0619, 0], ["Al", "4a", 0, 0.3986, 0.0804], ["Al", "8b", 0.2288, 0.3359, 0.7904], ["C", "4a", 0, 0.1952, 0.1747], ["O", "4a", 0, 0.1952, 0.8448], ["O", "4a", 0, 0.4418, 0.7008], ["O", "8b", 0.2449, 0.0652, 0.4661]], "relaxed_in": "r²SCAN", "starting_structure": "a measured one from the Crystallography Open Database"}, "ground_state": {"method": "r²SCAN", "program": "our DFT code", "energy_above_hull_meV_per_atom": 0, "magnetic_order": "none"}, "run_times": {"this_property": ["Our DFT code, r²SCAN DFPT permittivity and Born charges with their ground state (18 atoms, 48 k-points, further k-points of its own for the field's response): 12 s on 16 vCPUs (AMD EPYC).", "pydefect, image-charge correction: 2 s on 4 vCPUs (Intel Xeon).", "Its runs, timed or not, include those on its reference."]}}